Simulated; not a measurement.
{"formula": "Ti3Co4As4", "space_group": "Pm", "property": "electric field gradients and quadrupole couplings", "method": {"name": "r²SCAN", "program": "dft", "known_error": "In our tests on 74 crystals, none a known magnet or with a U, 83 quadrupole couplings lay typically 10% from the measured ones, but small ones can be far off, and in four salts with nearly degenerate d orbitals Fe's Mössbauer splittings were mostly 1.6 to 3 times too large."}, "notes": ["The gradients are for atoms at rest. Vzz is the tensor's principal value of largest size. A coupling is the size of eQVzz/h, for the isotope's tabulated quadrupole moment Q (Stone, IAEA, INDC(NDS)-0833, 2021). A site's number counts its element's sites in the structure's order.", "The gradients are those of the magnetic state, whose order, uneven filling of the orbitals or slight distortion can give a site a gradient or an asymmetry that the structure's symmetry forbids. Where it makes a site's atoms differ, the largest is given. An NQR line leaves out the hyperfine field of that order, which would split it.", "The remaining notes are on the crystal's structure and ground state.", "r²SCAN puts the magnetic metals Cr, Fe and Co too low in energy beside many of their compounds, so one that has been made can seem unstable, most of all where that element is among its competing phases.", "r²SCAN can give a metal moments that are too large, or that the real one lacks, and can choose the wrong order."], "caution": "Some of these results are doubtful; see the notes after them.", "values": {"sites": {"Ti1": {"Vzz_1e21_V_per_m2": -1.93, "asymmetry": 0.24, "isotope": "49Ti", "quadrupole_coupling_size_MHz": 11.5, "highest_NQR_line_MHz": 2.45}, "Ti2": {"Vzz_1e21_V_per_m2": -1.97, "asymmetry": 0.26, "isotope": "49Ti", "quadrupole_coupling_size_MHz": 11.7, "highest_NQR_line_MHz": 2.5}, "Ti3": {"Vzz_1e21_V_per_m2": -3.78, "asymmetry": 0.58, "isotope": "49Ti", "quadrupole_coupling_size_MHz": 22.5, "highest_NQR_line_MHz": 4.66}, "Co1": {"Vzz_1e21_V_per_m2": 3.14, "asymmetry": 0.41, "isotope": "59Co", "quadrupole_coupling_size_MHz": 31.9, "highest_NQR_line_MHz": 6.72}, "Co2": {"Vzz_1e21_V_per_m2": 3.46, "asymmetry": 0.2, "isotope": "59Co", "quadrupole_coupling_size_MHz": 35.1, "highest_NQR_line_MHz": 7.49}, "Co3": {"Vzz_1e21_V_per_m2": 3.3, "asymmetry": 0.97, "isotope": "59Co", "quadrupole_coupling_size_MHz": 33.5, "highest_NQR_line_MHz": 6.45}, "Co4": {"Vzz_1e21_V_per_m2": 3.28, "asymmetry": 0.61, "isotope": "59Co", "quadrupole_coupling_size_MHz": 33.3, "highest_NQR_line_MHz": 6.86}, "As1": {"Vzz_1e21_V_per_m2": 5.59, "asymmetry": 0.37, "Vzz_axis": "at 63° to its shortest bond (to Co)", "isotope": "75As", "quadrupole_coupling_size_MHz": 42.1, "highest_NQR_line_MHz": 21.5}, "As2": {"Vzz_1e21_V_per_m2": -8.89, "asymmetry": 0.56, "Vzz_axis": "towards a neighbouring Ti", "isotope": "75As", "quadrupole_coupling_size_MHz": 66.8, "highest_NQR_line_MHz": 35.2}, "As3": {"Vzz_1e21_V_per_m2": -6.25, "asymmetry": 0.76, "Vzz_axis": "along b", "isotope": "75As", "quadrupole_coupling_size_MHz": 47.0, "highest_NQR_line_MHz": 25.7}, "As4": {"Vzz_1e21_V_per_m2": 2.76, "asymmetry": 0.57, "Vzz_axis": "at 79° to its shortest bond (to Co)", "isotope": "75As", "quadrupole_coupling_size_MHz": 20.8, "highest_NQR_line_MHz": 10.9}}}, "structure": {"cell": {"a": 6.088, "b": 3.731, "c": 6.932, "beta": 90.67}, "sites": [["Ti", "1a", 0, 0, 0], ["Ti", "1a", 0.4902, 0, 0.8664], ["Ti", "1b", 0.5387, 0.5, 0.4869], ["Co", "1a", 0.3994, 0, 0.2397], ["Co", "1a", 0.8716, 0, 0.6308], ["Co", "1b", 0.1807, 0.5, 0.7421], ["Co", "1b", 0.6696, 0.5, 0.1235], ["As", "1a", 0.2393, 0, 0.5456], ["As", "1a", 0.7802, 0, 0.3093], ["As", "1b", 0.2822, 0.5, 0.0769], ["As", "1b", 0.7875, 0.5, 0.8035]], "relaxed_in": "r²SCAN", "starting_structure": "a calculated one from the Open Quantum Materials Database"}, "ground_state": {"method": "r²SCAN", "program": "dft", "energy_above_hull_meV_per_atom": 134, "magnetic_order": "antiferromagnetic", "kind_of_order_is_decided_in_this_method": false}, "notes_on_the_results": {"notes": ["By Löwdin's projections, As1's p orbital along the axis of Vzz holds 1.25 electrons, and the two across it 1.31 each on average; As2's p orbital along the axis of Vzz holds 1.36 electrons, and the two across it 1.25 each on average; As3's p orbital along the axis of Vzz holds 1.34 electrons, and the two across it 1.29 each on average. These counts move charge from anions to cations, so they compare only between sites with like neighbours, and to about 0.03 electron. In our tests an imbalance of under 0.2 electron followed the gradient poorly.", "At Ti1, Ti2, Ti3, Co1, Co2, Co3 and Co4, a coarser mesh of k-points may change the gradient by up to a quarter, or by 0.04 × 10²¹ V/m² where it is small.", "Where the asymmetry is near 1, Vzz's sign and axis say little.", "The remaining notes are on the crystal's structure and ground state.", "The magnetic order is undecided, since the lowest states are too close to rank with confidence."]}, "run_times": {"this_property": ["r²SCAN single point with electric field gradients, 2 runs (22 atoms, spin-polarised): 2.9 min (280 k-points) and 7.7 min (624 k-points) on 16 vCPUs (AMD EPYC).", "r²SCAN single point (22 atoms, 280 k-points, spin-polarised): 3.0 min on 16 vCPUs (AMD EPYC).", "Together these used 3.6 vCPU-hours."]}}